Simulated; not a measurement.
{"formula": "HfPd14In", "space_group": "P4/mmm", "property": "optical response and colour of a metal", "method": {"name": "r²SCAN", "program": "dft", "known_error": "In our tests on 21 metals, its reflectance near 633 nm missed the measured one by 4 percentage points in the median, but by 19 to 28 in copper, TiN and AuAl₂, and in an earlier test by 38 in VN."}, "notes": ["The spectrum is that of independent particles, without local fields or spin–orbit coupling. The free electrons' damping isn't calculated, but taken as 0.1 eV. The transitions between bands are smeared by 0.1 eV, and their lifetimes, which would smooth peaks and dips, are left out.", "A reflectance is a flat surface's at normal incidence, and the colour is that of its mirror reflection in daylight. They and ε are means over polarisations. The film is free-standing and has that mean ε, and the sunlight is AM1.5G. The sphere is far smaller than the wavelength, and a value for a range is a mean over photon energy.", "The lowest plasmon is taken as the first energy at which ε₁ rises through zero with an ε₂ under 2, or under 5 if that zero is sharp."], "structure": {"cell": {"a": 5.619, "c": 7.818}, "sites": [["Hf", "1a", 0, 0, 0], ["Pd", "1b", 0, 0, 0.5], ["Pd", "1d", 0.5, 0.5, 0.5], ["Pd", "2e", 0, 0.5, 0.5], ["Pd", "2f", 0, 0.5, 0], ["Pd", "8r", 0.2478, 0.2478, 0.2499], ["In", "1c", 0.5, 0.5, 0]], "relaxed_in": "r²SCAN", "starting_structure": "a calculated one from the Alexandria database"}, "values": {"unscreened_plasma_energy_of_free_electrons_eV": 4.24, "least_unscreened_plasma_energy_over_polarisations_eV": 3.8, "polarisation_of_plasmon_and_onset": "across c", "lowest_plasmon_eV": null, "interband_onset_eV": null, "reflectance_percent": {"450 nm": 57, "550 nm": 59, "633 nm": 63, "650 nm": 63}, "permittivity_at_633_nm": {"ε1": -8.1, "ε2": 20}, "interband_ε2": {"0.5 eV": 73, "0.75 eV": 59, "1 eV": 46, "1.25 eV": 33, "1.5 eV": 28, "2 eV": 19, "3 eV": 13, "5 eV": 6.0}, "plasmonic_quality_−ε1/ε2_at_633_nm": 0.41, "colour_CIELAB": {"L*": 81, "a*": 2, "b*": 2, "C*": 3}, "sunlight_absorbed_by_an_opaque_piece_percent": 34, "daylight_through_a_10_nm_film_percent": 23, "width_of_hyperbolic_range_eV": 0.0, "absorption_of_a_small_sphere_in_water_um2_per_um3": {"400 to 700 nm": 16, "700 to 1350 nm": 4.2}, "mean_interband_ε2_from_800_to_2500_nm": 46}, "ground_state": {"method": "r²SCAN", "program": "dft", "energy_above_hull_meV_per_atom": 28, "magnetic_order": "none"}, "notes_on_the_results": {"notes": ["The free electrons' plasma energy is 4.24 eV (4.4 across c and 3.8 along c). The plasmon is given for light polarised across c, where the crystal conducts best. That polarisation's ε₁ first rises through zero at 8.56 eV, but with an ε₂ of 2.3 that is too damped to count as a plasmon. With such a loss a zero counts only if its width is under a fifth of its energy, and this one's width is 7.29 eV. That polarisation has no plasmon up to 24 eV.", "For light polarised across c, the ε₂ of the transitions between bands is already over 1 at 0.3 eV, the lowest energy that is looked at, so no onset is given.", "The absorption of a small sphere of it in water has no strong, clear peak between 0.5 and 5 eV, but rises to 86 μm² per μm³ by 5 eV. The sphere's plasmon needs ε₁ near −3.5 and a small ε₂."]}, "run_times": {"this_property": ["r²SCAN single point with independent-particle optics (16 atoms, 256 k-points, 298 bands, k·p interpolation between the k-points): 6.0 min on 4 vCPUs (Intel Xeon)."]}}